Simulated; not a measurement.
{"formula": "Mg2Pt5ZnB2", "space_group": "P4/mbm", "property": "orbital make-up of the electronic states", "method": {"name": "r²SCAN, with Löwdin's projections of the states", "program": "our DFT code", "known_error": "In our tests on 61 crystals, our DFT code and VASP agreed within 0.05 eV on a centre and 1 point on a share nine times in ten, but another choice of orbitals often changes a share by 10 to 60% of itself, and typically moves a centre by 0.1 eV, or by 0.3 for an early metal's d and 0.7 for a metal's p."}, "notes": ["Our DFT code projects the states on free atoms' orbitals, made orthogonal by Löwdin's method, and our own script averages over energy, so counts and shares are approximate.", "A shell's centre is the mean energy of the middle 80% of its filled states, over all its element's atoms, and its marks are the means around their 10% and 90% points. Its count includes its share of the bonds, so a formally empty shell has one too.", "In our tests against measurement (in arXiv:1505.05245 and arXiv:2007.11150), r²SCAN put the d states of Zn and Cd 1.6 to 3.2 eV too high.", "Energies are from the Fermi level, and states are counted down to −12 eV, or −17 for Zn 3d and B 2p. A shell may have gaps between its marks, so its centre is a mean and needn't be a level. Weight in a distant band can pull a mark far out, and the centre too.", "Densities of states are of both spins, and are converged to about 5%, except beside narrow peaks and in dips. Those at the Fermi level are averaged over about 0.1 eV, so beside a steep edge they take in its tail.", "These states are calculated without spin–orbit coupling, which would split Pt 5d."], "caution": "Some of these results are doubtful; see the notes after them.", "values": {"filled_shells": {"Pt 5d": {"electrons_per_atom": 9.0, "centre_eV": -4.42, "lower_mark_eV": -7.2, "upper_mark_eV": -2.3}, "Zn 3d": {"electrons_per_atom": 9.9, "centre_eV": -7.81, "lower_mark_eV": -8.1, "upper_mark_eV": -6.5}, "B 2p": {"electrons_per_atom": 2.7, "centre_eV": -5.7, "lower_mark_eV": -8.4, "upper_mark_eV": -1.5}}, "states_at_the_fermi_level_per_eV_per_atom": 0.31, "mean_states_per_eV_per_atom_in_ranges_from_the_fermi_level": {"−1.5 to 0 eV": 0.23, "−0.3 to 0 eV": 0.26, "0 to 0.3 eV": 0.3, "0 to 1.5 eV": 0.33}, "shares_at_the_fermi_level_percent": {"Pt 5d": 44, "B 2p": 13, "the rest": 43}, "states_at_the_fermi_level_per_eV_per_atom_of_its_element": {"Pt 5d": 0.27, "Zn 3d": 0.01, "B 2p": 0.2}}, "structure": {"cell": {"a": 9.214, "c": 3.189}, "sites": [["Mg", "4g", 0.1746, 0.6746, 0], ["Pt", "2c", 0, 0.5, 0.5], ["Pt", "8j", 0.0739, 0.2133, 0.5], ["Zn", "2a", 0, 0, 0], ["B", "4g", 0.3729, 0.8729, 0]], "relaxed_in": "r²SCAN", "starting_structure": "a calculated one from the Alexandria database"}, "ground_state": {"method": "r²SCAN", "program": "our DFT code", "energy_above_hull_meV_per_atom": 32, "magnetic_order": "none"}, "notes_on_the_results": {"notes": ["Within 1.5 eV of the Fermi level the density of states, per eV and atom and averaged over about 0.1 eV, is highest (0.50) at +0.40 eV. Within 1.5 eV of the Fermi level it is lowest (0.18) at −0.65 eV.", "The rest of the states lies in shells that aren't named, such as most elements' outer s, or in no orbital, as between the atoms. At the Fermi level it is so large that the named shells are a poor description. Most metals' empty p shells aren't projected on, so their neighbours' counts and shares take in part of that weight."]}, "run_times": {"this_property": ["Our DFT code, r²SCAN single point with density of states (20 atoms, 176 k-points, 1,029-point k-mesh for the density of states): 68 s on 16 vCPUs (Intel Xeon)."]}}